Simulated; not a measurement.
{"formula": "Li2Ca2P6O18·8H2O", "space_group": "P-1", "property": "elastic stiffness", "method": {"name": "r²SCAN, from the stresses under strains of about 1% with the atoms relaxed, at 0 K", "program": "dft", "known_error": "In our tests of r²SCAN on semiconductors and insulators without moments, the bulk modulus was typically 6% from the measured one (167 crystals), and the shear modulus 4%, mostly too high (57)."}, "notes": ["The constants are the independent ones, in Voigt's notation, with x along a and y in the plane of a and b.", "The first three moduli are a polycrystal's, as Hill's means of Reuss's and Voigt's bounds, and they give the sound speeds and the Debye temperature. The hydrostatic bulk modulus is a single crystal's, in the limit of zero pressure. The minimum conductivity is Cahill's estimate of what vibrations alone would carry in the same solid fully disordered, at high temperature, and isn't the crystal's.", "An elastically stable crystal can still have unstable vibrations.", "The remaining notes are on the crystal's structure and ground state.", "The gap in r²SCAN is typically 20 to 30% too narrow, by our tests."], "values": {"bulk_modulus_GPa": 38.7, "shear_modulus_GPa": 19.8, "young_modulus_GPa": 50.8, "poisson_ratio": 0.28, "elastically_stable": true, "elastic_constants_GPa": {"C11": 83.5, "C12": 19.6, "C13": 26.6, "C22": 59.6, "C23": 27.3, "C33": 79.7, "C44": 21.3, "C55": 19.9, "C66": 17.8, "C14": 5.0, "C15": -1.6, "C16": -0.8, "C24": 3.4, "C25": 4.5, "C26": -12.8, "C34": 8.3, "C35": 1.1, "C36": 1.6, "C45": 2.8, "C46": 0.3, "C56": 2.8}, "density_g_per_cm3": 2.25, "hydrostatic_bulk_modulus_GPa": 36.3, "bulk_modulus_bounds_GPa": [36.3, 41.1], "shear_modulus_bounds_GPa": [17.9, 21.8], "universal_anisotropy_index": 1.2, "bulk_over_shear_modulus": 1.95, "young_moduli_along_x_y_z_GPa": [71.4, 36.9, 58.3], "linear_compressibilities_along_x_y_z_per_TPa": [7.09, 15.0, 5.48], "longitudinal_sound_speed_km_per_s": 5.38, "transverse_sound_speed_km_per_s": 2.97, "mean_sound_speed_km_per_s": 3.31, "debye_temperature_K": 456, "minimum_lattice_thermal_conductivity_W_per_m_K": 1.3}, "structure": {"cell": {"a": 7.218, "b": 7.586, "c": 10.172, "alpha": 85.73, "beta": 74.38, "gamma": 78.58}, "sites": [["Li", "1a", 0, 0, 0], ["Li", "1g", 0, 0.5, 0.5], ["Ca", "2i", 0.172, 0.193, 0.2403], ["H", "2i", 0.068, 0.2607, 0.7907], ["H", "2i", 0.0876, 0.6347, 0.0905], ["H", "2i", 0.1529, 0.3439, 0.9778], ["H", "2i", 0.1749, 0.178, 0.5522], ["H", "2i", 0.2981, 0.2957, 0.5956], ["H", "2i", 0.3064, 0.8613, 0.0921], ["H", "2i", 0.3499, 0.3858, 0.988], ["H", "2i", 0.359, 0.9815, 0.9651], ["P", "2i", 0.2554, 0.8041, 0.4857], ["P", "2i", 0.334, 0.8014, 0.7483], ["P", "2i", 0.4097, 0.5475, 0.2687], ["O", "2i", 0.02, 0.2622, 0.8903], ["O", "2i", 0.0997, 0.7042, 0.5627], ["O", "2i", 0.1214, 0.8561, 0.8148], ["O", "2i", 0.1649, 0.2794, 0.6081], ["O", "2i", 0.2045, 0.9711, 0.4075], ["O", "2i", 0.2146, 0.3886, 0.0413], ["O", "2i", 0.2446, 0.4492, 0.3259], ["O", "2i", 0.2672, 0.9827, 0.0553], ["O", "2i", 0.3765, 0.8487, 0.5867], ["O", "2i", 0.3823, 0.5851, 0.7512], ["O", "2i", 0.4164, 0.6566, 0.1407], ["O", "2i", 0.429, 0.667, 0.388], ["O", "2i", 0.4788, 0.8733, 0.7987]], "relaxed_in": "r²SCAN", "starting_structure": "a measured one from the Crystallography Open Database"}, "ground_state": {"method": "r²SCAN", "program": "dft", "energy_above_hull_meV_per_atom": 28, "magnetic_order": "none"}, "run_times": {"this_property": ["r²SCAN relaxation in a fixed cell for the elastic constants, 13 runs (52 atoms, 45 k-points): from 36 s (10 steps) to 84 s (9 steps) on 16 vCPUs, summing to 13 min."]}}